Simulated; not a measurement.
{"formula": "SrP2", "space_group": "P2_1/c", "property": "surface energy and band edges", "of": {"face": "(0 0 1)", "termination": "P, with Sr at 0.18 Å beneath it as cut"}, "method": {"name": "r²SCAN on a slab", "program": "dft"}, "notes": ["The cut breaks 16.3 Sr–P (3.05 to 3.42 Å) and 2.7 P–P (2.24 Å) bonds per nm², for the two new faces together.", "The slab is bare and stoichiometric. A learned potential (PET-OMat) chose its cut and starting positions, from which r²SCAN relaxed it."], "caution": "Some of these results are doubtful; see the notes after them.", "values": {"surface_energy_J_per_m2": null, "ionisation_energy_eV": null, "electron_affinity_eV": null}, "structure": {"cell": {"a": 6.152, "b": 11.947, "c": 7.499, "beta": 126.8}, "sites": [["Sr", "2a", 0, 0, 0], ["Sr", "4e", 0.2907, 0.1667, 0.6869], ["P", "4e", 0.1609, 0.6932, 0.3326], ["P", "4e", 0.2912, 0.6319, 0.9345], ["P", "4e", 0.4309, 0.6017, 0.2831]], "relaxed_in": "r²SCAN", "starting_structure": "a calculated one from the Materials Project", "slab": {"atoms": 36, "thickness_A": 12.0, "surface_cell": {"a": 6.15, "b": 11.95, "gamma": 90.0}}}, "ground_state": {"method": "r²SCAN", "program": "dft", "energy_above_hull_meV_per_atom": 0, "magnetic_order": "none"}, "notes_on_the_results": {"notes": ["More than 3.5 Å below the face, neighbouring atoms move 1.2 Å against each other as the slab relaxes, so it may no longer be a piece of this crystal. So its figures are unreliable, and none is given as a value.", "The remaining notes are on the crystal's structure and ground state.", "At its size, the gap in r²SCAN is typically 20 to 40% too narrow, by our tests, and can be under half the real one."], "on_the_method": {"known_error": "None applies, since it gives no value."}}, "run_times": {"this_property": ["The learned potential PET-OMat, first guess at the structure, which DFT may not use (18 atoms): 11 s on 4 vCPUs (Intel Xeon).", "The learned potential PET-OMat, screening and relaxations of candidate slabs, 3 runs (at most 128 atoms): from 69 s (1 face) to 6.2 min (14 faces) on 16 vCPUs, summing to 10 min.", "r²SCAN relaxation in a fixed cell, 10 runs (cell with vacuum): from 37 s (72 atoms, 6 k-points, 6 steps) to 7.8 min (108 atoms, 12 k-points, 9 steps) on 16 vCPUs (Intel Xeon), summing to 24 min.", "r²SCAN single point, 15 runs: from 9 s (18 atoms, 90 k-points) to 7.2 min (108 atoms, 25 k-points, cell with vacuum) on 16 vCPUs (Intel Xeon), summing to 19 min.", "r²SCAN single point (18 atoms, 585 k-points): 98 s on 4 vCPUs (Intel Xeon 6975P-C).", "r²SCAN single point, 2 runs (36 atoms): 7 s (3×3×3 k-mesh) and 17 s (9 k-points, cell with vacuum) on 16 vCPUs (AMD EPYC).", "HSE06 single point with band energies (18 atoms, 40 k-points, bands at 5 k-points): 26 s on 32 vCPUs (Intel Xeon).", "r²SCAN single point with band energies, 2 runs (18 atoms, bands at 1 k-point): 10 s (18 k-points) and 15 s (40 k-points) on 4 vCPUs (Intel Xeon).", "r²SCAN single point with band energies, 3 runs (cell with vacuum): from 1.7 min (54 atoms, 15 k-points, bands at 17 k-points) to 6.7 min (108 atoms, 25 k-points, bands at 14 k-points) on 16 vCPUs (Intel Xeon), summing to 11 min.", "HSE06 single point, 4 runs (cell with vacuum): from 94 s (36 atoms, 4 k-points) to 7.8 min (72 atoms, 4 k-points) on 16 vCPUs (Intel Xeon), summing to 15 min.", "r²SCAN relaxation in a fixed cell (36 atoms, 6 k-points, cell with vacuum, 7 steps): 21 s on 16 vCPUs (AMD EPYC).", "Together these used 22 vCPU-hours.", "These runs were for 5 cuts of its faces together."]}}